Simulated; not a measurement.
{"formula": "Y2RuAg2", "space_group": "I4/mmm", "property": "optical response and colour of a metal", "method": {"name": "r²SCAN", "program": "dft", "known_error": "In our tests on 21 metals, its reflectance near 633 nm missed the measured one by 4 percentage points in the median, but by 19 to 28 in copper, TiN and AuAl₂, and in an earlier test by 38 in VN."}, "notes": ["The spectrum is that of independent particles, without local fields or spin–orbit coupling. The free electrons' damping isn't calculated, but taken as 0.1 eV. The transitions between bands are smeared by 0.1 eV, and their lifetimes, which would smooth peaks and dips, are left out.", "A reflectance is a flat surface's at normal incidence, and the colour is that of its mirror reflection in daylight. They and ε are means over polarisations. The film is free-standing and has that mean ε, and the sunlight is AM1.5G. The sphere is far smaller than the wavelength, and a value for a range is a mean over photon energy. The dip is the lowest clear local minimum from 390 to 750 nm, and its place is only rough.", "r²SCAN puts the filled d bands of Ag too high, so any transitions from them begin too low, in a true metal by some tenths of an eV.", "The lowest plasmon is taken as the first energy at which ε₁ rises through zero with an ε₂ under 2, or under 5 if that zero is sharp. The strongest peak of energy loss can lie far higher. Over 8 eV ε₁ often grazes zero, so the plasmon can be many eV wide, and another zero could have counted. Its energy hasn't been tested against measurement."], "values": {"unscreened_plasma_energy_of_free_electrons_eV": 3.6, "least_unscreened_plasma_energy_over_polarisations_eV": 3.35, "polarisation_of_plasmon_and_onset": "along c", "lowest_plasmon_eV": 10.68, "interband_onset_eV": null, "reflectance_percent": {"450 nm": 42, "550 nm": 48, "633 nm": 57, "650 nm": 56}, "permittivity_at_633_nm": {"ε1": -3.2, "ε2": 16}, "dip_in_reflectance": {"wavelength_nm": 390, "reflectance_percent": 39}, "interband_ε2": {"0.5 eV": 37, "0.75 eV": 59, "1 eV": 57, "1.25 eV": 30, "1.5 eV": 19, "2 eV": 16, "3 eV": 10, "5 eV": 6.5}, "plasmonic_quality_−ε1/ε2_at_633_nm": 0.2, "colour_CIELAB": {"L*": 76, "a*": 2, "b*": 9, "C*": 9}, "sunlight_absorbed_by_an_opaque_piece_percent": 42, "daylight_through_a_10_nm_film_percent": 31, "width_of_hyperbolic_range_eV": 0.0, "absorption_of_a_small_sphere_in_water_um2_per_um3": {"400 to 700 nm": 20, "700 to 1350 nm": 5.5}, "mean_interband_ε2_from_800_to_2500_nm": 42}, "structure": {"cell": {"a": 3.513, "c": 16.689}, "sites": [["Y", "4e", 0, 0, 0.4025], ["Ru", "2a", 0, 0, 0], ["Ag", "4e", 0, 0, 0.2082]], "relaxed_in": "r²SCAN", "starting_structure": "a guess, made by putting other elements into another crystal's structure, and relaxing or resizing it with learned potentials"}, "ground_state": {"method": "r²SCAN", "program": "dft", "energy_above_hull_meV_per_atom": 0, "magnetic_order": "none"}, "notes_on_the_results": {"notes": ["The free electrons' plasma energy is 3.60 eV (3.4 across c and 4.1 along c). The plasmon is given for light polarised along c, where the crystal conducts best. That polarisation's ε₁ first rises through zero at 0.48 eV, but with an ε₂ of 51 that is too damped to count as a plasmon. The lowest zero that is sharp, or has little loss, is the plasmon at 10.68 eV.", "Up to 8 eV, the mean ε₂ of the transitions between bands has local peaks of 63 at 0.9 eV and 12 at 3.5 eV. For light polarised along c, the ε₂ of the transitions between bands is already over 1 at 0.3 eV, the lowest energy that is looked at, so no onset is given. A clear window, in which it stays under 1 just above the plasmon, is looked for only where the plasmon lies under 5 eV.", "At 633 nm, depending on the polarisation, it reflects 53% across c and 63% along c, a contrast of 9 points by the unrounded values.", "The absorption of a small sphere of it in water has no strong, clear peak between 0.5 and 5 eV, but rises to 79 μm² per μm³ by 5 eV. The sphere's plasmon needs ε₁ near −3.5 and a small ε₂.", "From 5.13 eV to 5.80 eV, ε₁ is negative for one polarisation and positive for another, and that is the widest of several such stretches. But to count as hyperbolic it has to be larger in size than ε₂ in both, and no such range is 0.05 eV wide. Within that stretch it comes nearest at 5.36 eV, where ε is −2.0 + 7.3i across c and 1.2 + 6.1i along c."]}, "run_times": {"this_property": ["r²SCAN single point with independent-particle optics (5 atoms, 576 k-points, 85 bands, k·p interpolation between the k-points): 39 s on 4 vCPUs (AMD EPYC)."]}}